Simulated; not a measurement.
{"formula": "EuI2", "space_group": "Pnma", "property": "infrared spectrum", "method": {"name": "r²SCAN+rVV10, from the harmonic vibrations at Γ and the Born charges, with those charges from Berry phases, and with the electronic permittivity in PBEsol+U (U = 8.8 eV on Eu)", "program": "dft", "known_error": "In our tests of r²SCAN on 200 measured infrared and Raman lines of 41 crystals, half of the frequencies were within 1.6% and nine in ten within 7%, soft ones worst, but no intensity was compared with a measurement; none of those tests was on a magnet."}, "notes": ["By symmetry, the optical modes are 6Ag + 3B1g + 6B2g + 3B3g, seen in Raman spectra alone; 5B1u + 2B2u + 5B3u, seen in infrared spectra alone; and 3Au, seen in neither.", "Only a few kinds of bond are examined in naming a mode's motion, so it may also stretch others.", "The lines are at their harmonic, transverse frequencies. Stability away from Γ wasn't calculated. Intensities are areas, averaged over directions and for a mole of the formula as it's written. A relative one has the largest as 100, and is null where symmetry forbids the line. Brackets give the direction of the field that is absorbed. Only the main shares of the kinetic energy are given.", "The values leave out spin–orbit coupling.", "The remaining notes are on the crystal's structure and ground state.", "r²SCAN can make the volume of a compound of divalent Eu 5% too small.", "r²SCAN puts europium's filled 4f states too high, so the real gap may be much wider than r²SCAN's.", "With spin–orbit coupling a gap in r²SCAN+rVV10 is usually too narrow, so it needn't be nearer the real one than the gap without.", "r²SCAN+rVV10 can choose the wrong magnetic order, or give one to a crystal that really has none."], "caution": "Some of these results are doubtful; see the notes after them.", "structure": {"cell": {"a": 12.216, "b": 4.788, "c": 8.337}, "sites": [["Eu", "4c", 0.1729, 0.25, 0.129], ["I", "4c", 0.3815, 0.25, 0.8815], ["I", "4c", 0.3938, 0.25, 0.3712]], "relaxed_in": "r²SCAN+rVV10", "starting_structure": "a measured one from the Crystallography Open Database"}, "values": {"infrared_active_lines": 12, "strongest_line_cm-1": 96, "its_intensity_km_per_mol": 55.5, "total_intensity_km_per_mol": 181, "highest_polar_longitudinal_frequency_cm-1": 128, "lines": [{"frequency_cm-1": 31, "symmetry": "Ag", "relative_intensity": null, "raman_active": true, "kinetic_energy": "I 55%, Eu 45%"}, {"frequency_cm-1": 34, "symmetry": "B3g", "relative_intensity": null, "raman_active": true, "kinetic_energy": "I 52%, Eu 48%"}, {"frequency_cm-1": 36, "symmetry": "Au", "relative_intensity": null, "raman_active": false, "kinetic_energy": "I 54%, Eu 46%"}, {"frequency_cm-1": 40, "symmetry": "B3u (∥ a)", "relative_intensity": 2, "raman_active": false, "kinetic_energy": "I 77%, Eu 23%"}, {"frequency_cm-1": 43, "symmetry": "B1g", "relative_intensity": null, "raman_active": true, "kinetic_energy": "Eu 56%, I 44%"}, {"frequency_cm-1": 46, "symmetry": "B2g", "relative_intensity": null, "raman_active": true, "kinetic_energy": "I 67%, Eu 33%"}, {"frequency_cm-1": 49, "symmetry": "Ag", "relative_intensity": null, "raman_active": true, "kinetic_energy": "Eu 67%, I 33%"}, {"frequency_cm-1": 56, "symmetry": "B1u (∥ c)", "relative_intensity": 3, "raman_active": false, "kinetic_energy": "I 53%, Eu 47%"}, {"frequency_cm-1": 62, "symmetry": "B2g", "relative_intensity": null, "raman_active": true, "kinetic_energy": "I 70%, Eu 30%"}, {"frequency_cm-1": 65, "symmetry": "Au", "relative_intensity": null, "raman_active": false, "kinetic_energy": "I 99%"}, {"frequency_cm-1": 66, "symmetry": "B1g", "relative_intensity": null, "raman_active": true, "kinetic_energy": "I 100%"}, {"frequency_cm-1": 68, "symmetry": "B1u (∥ c)", "relative_intensity": 0, "raman_active": false, "kinetic_energy": "I 75%, Eu 25%"}, {"frequency_cm-1": 68, "symmetry": "Ag", "relative_intensity": null, "raman_active": true, "kinetic_energy": "I 89%"}, {"frequency_cm-1": 75, "symmetry": "B2u (∥ b)", "relative_intensity": 4, "raman_active": false, "kinetic_energy": "I 96%"}, {"frequency_cm-1": 76, "symmetry": "B3g", "relative_intensity": null, "raman_active": true, "kinetic_energy": "I 99%"}, {"frequency_cm-1": 77, "symmetry": "B3u (∥ a)", "relative_intensity": 3, "raman_active": false, "kinetic_energy": "I 87%"}, {"frequency_cm-1": 87, "symmetry": "B1u (∥ c)", "relative_intensity": 0, "raman_active": false, "kinetic_energy": "I 99%"}, {"frequency_cm-1": 88, "symmetry": "B2g", "relative_intensity": null, "raman_active": true, "kinetic_energy": "I 98%"}, {"frequency_cm-1": 91, "symmetry": "Ag", "relative_intensity": null, "raman_active": true, "kinetic_energy": "I 98%"}, {"frequency_cm-1": 92, "symmetry": "B3u (∥ a)", "relative_intensity": 76, "raman_active": false, "kinetic_energy": "I 59%, Eu 41%", "motion": "stretches Eu–I"}, {"frequency_cm-1": 95, "symmetry": "B2g", "relative_intensity": null, "raman_active": true, "kinetic_energy": "I 77%, Eu 23%"}, {"frequency_cm-1": 96, "symmetry": "Au", "relative_intensity": null, "raman_active": false, "kinetic_energy": "Eu 53%, I 47%", "motion": "stretches Eu–I"}, {"frequency_cm-1": 96, "symmetry": "B2u (∥ b)", "relative_intensity": 100, "raman_active": false, "kinetic_energy": "Eu 59%, I 41%", "motion": "stretches Eu–I"}, {"frequency_cm-1": 98, "symmetry": "B1u (∥ c)", "relative_intensity": 66, "raman_active": false, "kinetic_energy": "I 53%, Eu 47%", "motion": "stretches Eu–I"}, {"frequency_cm-1": 99, "symmetry": "B3g", "relative_intensity": null, "raman_active": true, "kinetic_energy": "Eu 52%, I 48%", "motion": "stretches Eu–I"}, {"frequency_cm-1": 100, "symmetry": "B1g", "relative_intensity": null, "raman_active": true, "kinetic_energy": "I 56%, Eu 44%", "motion": "stretches Eu–I"}, {"frequency_cm-1": 100, "symmetry": "B3u (∥ a)", "relative_intensity": 18, "raman_active": false, "kinetic_energy": "I 83%, Eu 17%"}, {"frequency_cm-1": 101, "symmetry": "Ag", "relative_intensity": null, "raman_active": true, "kinetic_energy": "I 56%, Eu 44%", "motion": "stretches Eu–I"}, {"frequency_cm-1": 106, "symmetry": "B1u (∥ c)", "relative_intensity": 47, "raman_active": false, "kinetic_energy": "I 58%, Eu 42%", "motion": "stretches Eu–I"}, {"frequency_cm-1": 109, "symmetry": "Ag", "relative_intensity": null, "raman_active": true, "kinetic_energy": "I 68%, Eu 32%", "motion": "stretches Eu–I"}, {"frequency_cm-1": 109, "symmetry": "B2g", "relative_intensity": null, "raman_active": true, "kinetic_energy": "Eu 51%, I 49%", "motion": "stretches Eu–I"}, {"frequency_cm-1": 112, "symmetry": "B2g", "relative_intensity": null, "raman_active": true, "kinetic_energy": "Eu 62%, I 38%", "motion": "stretches Eu–I"}, {"frequency_cm-1": 113, "symmetry": "B3u (∥ a)", "relative_intensity": 6, "raman_active": false, "kinetic_energy": "Eu 68%, I 32%", "motion": "stretches Eu–I"}]}, "ground_state": {"method": "r²SCAN+rVV10", "program": "dft", "energy_above_hull_meV_per_atom": 0, "magnetic_order": "ferromagnetic"}, "notes_on_the_results": {"notes": ["Those differ slightly, which adds to the error of any difference between the runs, and can by itself fail a check.", "HSE06 gave no electronic permittivity. The response to a field didn't converge with the k-points of our usual mesh, and no finer one was run. So PBEsol stood in for HSE06, with a U of 8.8 eV on Eu. In our tests PBEsol+U's value was 8 to 34% above HSE06's in seven magnets, and 81% in one with a narrow gap, so it doesn't compare well with another crystal's in HSE06.", "The Born charges, as means over directions and each element's atoms, are 2.40 for Eu and −1.20 for I. A line's dipole needn't follow from the mean Born charges, since their principal values run from −1.50 to −0.77 for I."]}, "run_times": {"this_property": ["r²SCAN+rVV10 finite-difference Γ-point phonons with their ground state (12 atoms, 48 k-points, spin-polarised): 3.9 min on 16 vCPUs (AMD EPYC).", "r²SCAN+rVV10 single point with Berry-phase polarisation, 13 runs (12 atoms, 120 k-points, spin-polarised): 20 to 74 s each on 16 vCPUs (AMD EPYC), summing to 11 min.", "HSE06 single point (12 atoms, 24 k-points, spin-polarised): 83 s on 16 vCPUs (AMD EPYC).", "HSE06 DFPT permittivity and Born charges with their ground state (12 atoms, 24 k-points, spin-polarised): 72 min on 32 vCPUs (AMD EPYC).", "PBEsol+U single point, 2 runs (12 atoms, spin-polarised): 27 s (24 k-points) and 47 s (96 k-points) on 4 vCPUs (AMD EPYC).", "PBEsol+U single point with band energies (12 atoms, 96 k-points, bands at 54 k-points, spin-polarised): 31 s on 16 vCPUs (AMD EPYC).", "PBEsol+U single point with band energies (12 atoms, 96 k-points, bands at 4 k-points, spin-polarised): 48 s on 4 vCPUs (AMD EPYC).", "PBEsol+U DFPT permittivity and Born charges with their ground state (12 atoms, 24 k-points, spin-polarised): 3.5 min on 16 vCPUs (AMD EPYC).", "PBEsol+U DFPT permittivity and Born charges with their ground state (12 atoms, 24 k-points, further k-points of its own for the field's response, spin-polarised): 70 s on 16 vCPUs (AMD EPYC).", "Together these used 44 vCPU-hours."]}}